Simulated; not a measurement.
{"formula": "Li2Mg3NpS6", "space_group": "C2/m", "property": "Mössbauer parameters", "of": {"nucleus": "237Np"}, "method": {"name": "r²SCAN", "program": "dft", "known_error": "In our tests its isomer shifts missed 6 measured ones by 6 mm/s on average, of a range of 92."}, "notes": ["The parameters are for atoms at rest. They are calculated with harder PAW data than usual. Velocities are for the γ ray of 59.54 keV. The coupling is eQVzz, for the ground level's tabulated quadrupole moment Q of +3886 mb (Stone, IAEA, INDC(NDS)-0833, 2021).", "The isomer shift is against NpAl₂, from the density at the nucleus by a straight line that is fitted to the measured shifts of 6 sites. So few sites, of which only one is in a metal, make the known error itself unsure. The one of Np(VI) was missed by 16 mm/s when it was left out of the fit. We haven't compared this nucleus's calculated couplings with measured ones.", "Spin–orbit coupling is left out, which can move the gradients at and beside Np. In our tests it moved some heavy elements' by next to nothing, and Bi's in Bi₂Se₃ by over half.", "The gradients are those of the magnetic state, whose order, uneven filling of the orbitals or slight distortion can give a site a gradient or an asymmetry that the structure's symmetry forbids.", "The remaining notes are on the crystal's structure and ground state.", "A partly filled 5f shell has several states in r²SCAN, and a calculation can end in one that is up to 0.1 eV per atom above the lowest, with another gap and another ranking of the magnetic orders.", "The ground state's moments on neptunium are the spins alone, without the orbital moments that spin–orbit coupling brings. The real moments on neptunium, and their order, may be quite different, or they may vanish.", "r²SCAN puts the filled 5f levels of neptunium too high and the empty ones too low, so the real gap may be much wider than r²SCAN's.", "With spin–orbit coupling a gap in r²SCAN is usually too narrow, so it needn't be nearer the real one than the gap without.", "r²SCAN can choose the wrong magnetic order, or give one to a crystal that really has none."], "values": {"sites": {"Np": {"isomer_shift_mm_per_s": -4, "quadrupole_coupling_mm_per_s": null}}}, "structure": {"cell": {"a": 6.48, "b": 11.216, "c": 6.511, "beta": 109.46}, "sites": [["Li", "4g", 0, 0.166, 0], ["Mg", "2c", 0, 0, 0.5], ["Mg", "4h", 0, 0.3339, 0.5], ["Np", "2b", 0, 0.5, 0], ["S", "4i", 0.2525, 0, 0.2564], ["S", "8j", 0.2472, 0.1664, 0.7384]], "relaxed_in": "r²SCAN", "starting_structure": "a calculated one from the Alexandria database"}, "ground_state": {"method": "r²SCAN", "program": "dft", "energy_above_hull_meV_per_atom": 0, "magnetic_order": "antiferromagnetic"}, "notes_on_the_results": {"notes": ["At Np the calculation gives a quadrupole coupling eQVzz of −8.41 mm/s, from Vzz = −4.30 at 45° to its shortest bond (to S) and η = 0.31, with Vzz in 10²¹ V/m².", "No quadrupole coupling is given as a value, since the f shell may be partly filled, and this calculation can't be relied on for which of its orbitals are filled.", "No hyperfine field is given, since at Np it usually comes mostly from the 5f electrons' orbital moment, which needs spin–orbit coupling."]}, "run_times": {"this_property": ["r²SCAN single point with electric field gradients (24 atoms, 108 k-points, spin-polarised, 800 eV cutoff): 2.5 min on 16 vCPUs (AMD EPYC)."]}}